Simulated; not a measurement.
{"formula": "Hf2FeCoIr2Al2", "space_group": "P-4m2", "property": "electric field gradients and quadrupole couplings", "method": {"name": "r²SCAN", "program": "dft", "known_error": "In our tests on 74 crystals, none a known magnet or with a U, 83 quadrupole couplings lay typically 10% from the measured ones, but small ones can be far off, and in four salts with nearly degenerate d orbitals Fe's Mössbauer splittings were mostly 1.6 to 3 times too large."}, "notes": ["Spin–orbit coupling is left out, which can move the gradients at and beside Hf and Ir. In our tests it moved some heavy elements' by next to nothing, and Bi's in Bi₂Se₃ by over half.", "The gradients are those of the magnetic state, whose order, uneven filling of the orbitals or slight distortion can give a site a gradient or an asymmetry that the structure's symmetry forbids. An NQR line leaves out the hyperfine field of that order, which would split it.", "The remaining notes are on the crystal's structure and ground state.", "r²SCAN puts the magnetic metals Cr, Fe and Co too low in energy beside many of their compounds, so one that has been made can seem unstable, most of all where that element is among its competing phases.", "r²SCAN can give a metal moments that are too large, or that the real one lacks, and can choose the wrong order."], "caution": "Some of these results are doubtful; see the notes after them.", "structure": {"cell": {"a": 4.361, "c": 6.171}, "sites": [["Hf", "2g", 0, 0.5, 0.2498], ["Fe", "1a", 0, 0, 0], ["Co", "1c", 0.5, 0.5, 0.5], ["Ir", "1b", 0.5, 0.5, 0], ["Ir", "1d", 0, 0, 0.5], ["Al", "2g", 0, 0.5, 0.7498]], "relaxed_in": "r²SCAN", "starting_structure": "a calculated one from the Open Quantum Materials Database"}, "values": {"sites": null}, "ground_state": {"method": "r²SCAN", "program": "dft", "energy_above_hull_meV_per_atom": 30, "magnetic_order": "antiferromagnetic"}, "notes_on_the_results": {"notes": ["The gradients are for atoms at rest. Vzz is the tensor's principal value of largest size, in 10²¹ V/m², and η its asymmetry. C_Q is the size of eQVzz/h, for ¹⁹¹Ir, which has spin 3/2 and Q = +816 mb (Stone, IAEA, INDC(NDS)-0833, 2021). A site's number counts its element's sites in the structure's order. None is given as a value, since a gradient at Ir didn't settle.", "The gradient at Ir1 didn't settle, since its Vzz of about −0.86 changes by 0.38 on a coarser mesh of k-points.", "At Ir2, Vzz = +0.98 along c and η = 0, so ¹⁹¹Ir has C_Q = 19.3 MHz and its NQR line at 9.65 MHz. A coarser mesh of k-points changes it by 13%.", "By Löwdin's projections, Ir2's d orbitals hold 8.04 electrons, and dxy + dx²−y² − (dxz + dyz)/2 − dz² is +0.04, with z along the axis of Vzz. These counts move charge from anions to cations, so they compare only between sites with like neighbours, and to about 0.03 electron. A positive imbalance makes Vzz more positive, but uneven p orbitals, which aren't counted, often outweigh it.", "Vzz at other sites: Hf +1.10 (with η = 0.96, so of unsure sign), Fe −0.32, Co +0.27, Al +0.15 (with η = 0.95, so of unsure sign). Vzz at Co is unsure, since it changes much with the k-points.", "At another element's site that isn't called unsure, a coarser mesh of k-points may change the gradient by up to a quarter, or by 0.04 × 10²¹ V/m² where it is small."]}, "run_times": {"this_property": ["r²SCAN single point with electric field gradients, 2 runs (16 atoms, spin-polarised, 800 eV cutoff): 80 s (360 k-points) and 2.7 min (864 k-points) on 16 vCPUs (AMD EPYC).", "r²SCAN single point (16 atoms, 360 k-points, spin-polarised): 72 s on 16 vCPUs (AMD EPYC).", "Together these used 83 vCPU-minutes."]}}